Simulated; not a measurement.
{"formula": "C16H10N4", "space_group": "P-1", "property": "band gap", "method": {"name": "HSE06, without phonons or spin–orbit coupling, but for the values that name the coupling", "program": "dft", "known_error": ""}, "notes": ["Coordinates of k are in the reciprocal axes of the conventional cell."], "caution": "The crystal's structure or ground state is in some doubt; see the notes after the results.", "structure": {"cell": {"a": 3.793, "b": 8.28, "c": 9.179, "alpha": 99.14, "beta": 89.8, "gamma": 103.14}, "sites": [["C", "2i", 0.012, 0.0182, 0.1516], ["C", "2i", 0.2181, 0.1255, 0.935], ["C", "2i", 0.2322, 0.1446, 0.0887], ["C", "2i", 0.271, 0.1401, 0.6885], ["C", "2i", 0.2487, 0.5618, 0.2908], ["C", "2i", 0.399, 0.2269, 0.8318], ["C", "2i", 0.3543, 0.6199, 0.1595], ["C", "2i", 0.3897, 0.6584, 0.425], ["H", "2i", 0.1262, 0.082, 0.3884], ["H", "2i", 0.0567, 0.4427, 0.2895], ["H", "2i", 0.2486, 0.5467, 0.0538], ["H", "2i", 0.308, 0.6142, 0.5278], ["H", "2i", 0.4103, 0.2519, 0.1551], ["N", "2i", 0.0291, 0.9939, 0.7001], ["N", "2i", 0.371, 0.1935, 0.562]], "relaxed_in": "r²SCAN+rVV10", "starting_structure": "a measured one from the Crystallography Open Database"}, "values": {"band_gap_eV": 2.53, "gap_type": "direct", "valence_top_at": "zone-boundary point k = (0, 0.5, 0)", "conduction_bottom_at": "zone-boundary point k = (0, 0.5, 0)", "least_direct_gap_eV": 2.53, "band_gap_with_spin_orbit_eV": 2.53}, "ground_state": {"method": "r²SCAN+rVV10", "program": "dft", "energy_above_hull_meV_per_atom": 167, "band_gap_eV": 1.93, "magnetic_order": "none"}, "notes_on_the_results": {"notes": ["Spin–orbit coupling doesn't change the gap in r²SCAN on this structure, and so is taken not to change HSE06's.", "The remaining notes are on the crystal's structure and ground state.", "Its volume ends 6% smaller and its cell's a ends 8% shorter than in the measured structure from which it began. The calculation leaves out thermal and zero-point expansion."]}, "run_times": {"this_property": ["HSE06 single point with band energies (30 atoms, 36 k-points, bands at 5 k-points): 11 s on 16 vCPUs (AMD EPYC).", "r²SCAN single point, 2 runs (30 atoms): 6 s (36 k-points) and 13 s (144 k-points) on 16 vCPUs (Intel Xeon).", "r²SCAN single point with band energies, 3 runs (30 atoms, 36 k-points): from 11 s (bands at 70 k-points) to 16 s (bands at 169 k-points) on 16 vCPUs (Intel Xeon), summing to 38 s.", "r²SCAN+SOC single point with band energies (30 atoms, 36 k-points, with a search for the band edges over many further k-points): 19 s on 16 vCPUs (Intel Xeon).", "Together these used 23 vCPU-minutes.", "Of these, the runs added for a study of the band edges with spin–orbit coupling (methods run: r²SCAN, r²SCAN+SOC) used 20 vCPU-minutes.", "A calculation may also rest on runs that weren't added for it."]}}